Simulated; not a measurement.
{"formula": "BeSe", "space_group": "F-43m", "property": "relaxed structure and ground state", "method": {"name": "rev-vdW-DF2", "program": "VASP 6.6.1", "in_general": "The crystal is relaxed with density functional theory in VASP, a plane-wave PAW code, using rev-vdW-DF2, a nonlocal van der Waals functional, with spin. DFT starts from a learned potential's guess (PET-MAD or PET-OMat) where that lies near the starting structure, and from the starting structure too where the guess goes far. A few collinear magnetic orders are tried wherever a moment survives, and the relaxation keeps the starting symmetry unless such an order lowers it. All this is at 0 K, for perfectly ordered crystals, without zero-point energy, spin–orbit coupling or a Hubbard U. VASP gives the energies, forces and stresses, and our own optimiser moves the atoms and the cell, with the stress corrected for the finite cutoff."}, "structure": {"cell": {"a": 5.164}, "sites": [["Be", "4a", 0, 0, 0], ["Se", "4c", 0.25, 0.25, 0.25]], "relaxed_in": "rev-vdW-DF2", "starting_structure": "a calculated one from the Materials Project", "before_relaxation": {"space_group": "F-43m", "cell": {"a": 5.168}, "sites": [["Be", "4a", 0, 0, 0], ["Se", "4c", 0.25, 0.25, 0.25]]}}, "values": {"volume_Å3_per_atom": 17.21, "density_g_per_cm3": 4.24, "formation_energy_eV_per_atom": -0.839, "band_gap_eV": 2.62, "least_direct_gap_eV": 4.23, "magnetic_order": "none"}, "notes_on_the_results": {"notes": ["Relaxed BeSe: space group F-43m, 2 atoms in the primitive cell, 17.21 Å³ per atom, 4.24 g/cm³", "Neighbours: Be has 4 Se at 2.24 Å [BeSe₄ tetrahedron]. Se has 4 Be at 2.24 Å. The shortest Be–Be distance is 3.65 Å.", "Formation energy: −0.839 eV per atom, from hcp Be (space group P6_3/mmc) and trigonal Se (space group P3_121).", "Magnetism: no moments survive from a start with parallel spins.", "Band gap (rev-vdW-DF2): 2.62 eV, indirect, from Γ to X. The least direct gap is 4.23 eV, at Γ."]}, "run_times": {"this_calculation": ["VASP, rev-vdW-DF2 single point, 2 runs (2 atoms): 7 s (5×5×5 k-mesh, spin-polarised, light settings) and 7 s (8×8×8 k-mesh) on 16 vCPUs (Intel Xeon).", "The learned potential PET-OMat, finite-difference Hessian to precondition DFT's relaxation (2 atoms): 10 s on 4 vCPUs (AMD EPYC).", "VASP, rev-vdW-DF2 relaxation (2 atoms, 5×5×5 k-mesh, 3 steps): 11 s on 16 vCPUs (Intel Xeon).", "VASP, rev-vdW-DF2 single point with band energies (2 atoms, 7×7×7 k-mesh, bands at 79 k-points): 13 s on 16 vCPUs (Intel Xeon).", "Together these used 11 vCPU-minutes."]}}